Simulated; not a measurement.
{"formula": "C3H9Al3NO14P3", "space_group": "Cc", "property": "spin–orbit splittings at the band edges", "method": {"name": "r²SCAN with spin–orbit coupling", "program": "dft", "known_error": "In our tests on 11 semiconductors with no atom heavier than tellurium, r²SCAN's split-off energies were typically 5% under the measured ones (in Carrier and Wei, arXiv:cond-mat/0403409), while its gaps are usually too narrow, and its spin splittings have had only one test against measurement (Sakano et al., arXiv:1205.3005)."}, "notes": ["The bands, and so the gap, were made self-consistent with spin–orbit coupling, with no atom moved.", "Coordinates of k are in the reciprocal axes of the conventional cell.", "The remaining notes are on the crystal's structure and ground state.", "The gap in r²SCAN+rVV10 is typically 20 to 30% too narrow, by our tests."], "structure": {"cell": {"a": 12.875, "b": 12.449, "c": 8.555, "beta": 95.66}, "sites": [["N", "4a", 0.0021, 0.2458, -0.0043], ["H", "4a", 0.0227, 0.1132, 0.851], ["H", "4a", 0.0242, 0.2403, 0.7571], ["H", "4a", 0.0706, 0.4493, 0.7409], ["H", "4a", 0.1333, 0.2001, 0.8862], ["H", "4a", 0.1448, 0.2787, 0.1116], ["H", "4a", 0.3555, 0.3282, 0.478], ["H", "4a", 0.3632, 0.2042, 0.5807], ["H", "4a", 0.3622, 0.208, 0.371], ["H", "4a", 0.4683, 0.0299, 0.3236], ["Al", "4a", 0.1001, 0.3912, 0.4175], ["Al", "4a", 0.2339, 0.0226, 0.2135], ["Al", "4a", 0.367, 0.3661, 0.9121], ["C", "4a", 0.0486, 0.1966, 0.8654], ["C", "4a", 0.0606, 0.2871, 0.1154], ["C", "4a", 0.3889, 0.2478, 0.4815], ["P", "4a", 0.1149, 0.1398, 0.4662], ["P", "4a", 0.2512, 0.4836, 0.1788], ["P", "4a", 0.3608, 0.1259, 0.9602], ["O", "4a", -0.0017, 0.1223, 0.4768], ["O", "4a", 0.0238, 0.3334, 0.2285], ["O", "4a", 0.044, 0.468, 0.8419], ["O", "4a", 0.1453, 0.2562, 0.4781], ["O", "4a", 0.1422, 0.0906, 0.3101], ["O", "4a", 0.1589, 0.4517, 0.6031], ["O", "4a", 0.1747, 0.0786, 0.6017], ["O", "4a", 0.216, 0.4178, 0.3132], ["O", "4a", 0.2951, 0.1148, 0.1002], ["O", "4a", 0.2936, 0.4082, 0.059], ["O", "4a", 0.3407, 0.4405, 0.741], ["O", "4a", 0.3302, 0.2319, 0.8771], ["O", "4a", 0.3329, 0.0318, 0.8452], ["O", "4a", 0.4755, 0.1207, 0.0164]], "relaxed_in": "r²SCAN+rVV10", "starting_structure": "a calculated one from the Materials Project"}, "values": {"r²SCAN_gap_without_the_coupling_eV": 5.49, "r²SCAN_gap_with_the_coupling_eV": 5.49, "valence_top_at": "Γ", "conduction_bottom_at": "near k = (0, 0.58, 0)", "valence_spin_splitting_meV": 0, "valence_spin_splitting_coefficient_α_eV_Å": "under 0.05", "conduction_spin_splitting_meV": 0}, "ground_state": {"method": "r²SCAN+rVV10", "program": "dft", "energy_above_hull_meV_per_atom": 67, "magnetic_order": "none"}, "notes_on_the_results": {"notes": ["Without the coupling, neither edge is a threefold level that lies clear of the other bands, so no split-off energy is given.", "Spins at the valence edge: the band's two branches lie within 1 meV of each other. Near Γ they have no splitting that is linear in k, or one with a coefficient under 0.05 eV Å.", "Spins at the conduction edge: the band's two branches lie within 1 meV of each other. The edge is a valley away from the k-points at which time reversal makes them meet, so it has no linear coefficient."]}, "run_times": {"this_property": ["r²SCAN single point, 2 runs (66 atoms): 14 s (18 k-points) and 36 s (60 k-points) on 16 vCPUs (AMD EPYC).", "r²SCAN single point with band energies, 2 runs (66 atoms, 18 k-points): 31 s (bands at 20 k-points) and 50 s (bands at 45 k-points) on 16 vCPUs (AMD EPYC).", "r²SCAN+SOC single point with band energies (66 atoms, 18 k-points, with a search for the band edges over many further k-points): 3.0 min on 16 vCPUs (AMD EPYC).", "Together these used 84 vCPU-minutes."]}}